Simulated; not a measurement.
{"formula": "Cs3Rh2F9", "space_group": "P6_3/mmc", "property": "electric field gradients and quadrupole couplings", "method": {"name": "r²SCAN", "program": "dft", "known_error": "In our tests on 74 crystals, 83 quadrupole couplings of various elements lay typically 10% from the measured ones, and within 25% four times in five, though small ones can be far off."}, "notes": ["The gradients are for atoms at rest. Vzz is the tensor's principal value of largest size. A coupling is the size of eQVzz/h, for the isotope's tabulated quadrupole moment Q (Stone, IAEA, INDC(NDS)-0833, 2021). A site's number counts its element's sites in the structure's order.", "The remaining notes are on the crystal's structure and ground state.", "In our tests on compounds of Rh, Ir, Pd, Pt or Au with oxygen or a halogen, the gap in r²SCAN was typically 30 to 50% narrower than HSE06's, which may itself be too wide."], "structure": {"cell": {"a": 6.289, "c": 16.169}, "sites": [["Cs", "2b", 0, 0, 0.25], ["Cs", "4f", "1/3", "2/3", 0.0719], ["Rh", "4f", "1/3", "2/3", 0.6646], ["F", "6h", 0.525, 0.05, 0.25], ["F", "12k", 0.1885, 0.377, 0.5954]], "relaxed_in": "r²SCAN", "starting_structure": "a calculated one from the Alexandria database"}, "values": {"sites": {"Cs1": {"Vzz_1e21_V_per_m2": -2.05, "asymmetry": 0.0, "Vzz_axis": "along c", "isotope": "133Cs", "quadrupole_coupling_size_MHz": 0.17, "highest_NQR_line_MHz": 0.036}, "Cs2": {"Vzz_1e21_V_per_m2": 4.41, "asymmetry": 0.0, "Vzz_axis": "along c", "isotope": "133Cs", "quadrupole_coupling_size_MHz": 0.366, "highest_NQR_line_MHz": 0.078}, "Rh": {"Vzz_1e21_V_per_m2": 0.178, "asymmetry": 0.0}, "F1": {"Vzz_1e21_V_per_m2": -11.1, "asymmetry": 0.19}, "F2": {"Vzz_1e21_V_per_m2": 18.2, "asymmetry": 0.01}}}, "ground_state": {"method": "r²SCAN", "program": "dft", "energy_above_hull_meV_per_atom": 12, "magnetic_order": "none"}, "run_times": {"this_property": ["r²SCAN single point with electric field gradients (28 atoms, 108 k-points): 33 s on 4 vCPUs (Intel Xeon)."]}}